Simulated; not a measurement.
{"formula": "BaRhIrZn", "space_group": "R3m", "property": "optical response and colour of a metal", "method": {"name": "r²SCAN", "program": "dft", "known_error": "In our tests on 21 metals, its reflectance near 633 nm missed the measured one by 4 percentage points in the median, but by 19 to 28 in copper, TiN and AuAl₂, and in an earlier test by 38 in VN."}, "notes": ["The spectrum is that of independent particles, without local fields or spin–orbit coupling. The free electrons' damping isn't calculated, but taken as 0.1 eV. The transitions between bands are smeared by 0.1 eV, and their lifetimes, which would smooth peaks and dips, are left out.", "A reflectance is a flat surface's at normal incidence, and the colour is that of its mirror reflection in daylight. They and ε are means over polarisations. The film is free-standing and has that mean ε, and the sunlight is AM1.5G. The sphere is far smaller than the wavelength, and a value for a range is a mean over photon energy. The dip is the lowest clear local minimum from 390 to 750 nm, and its place is only rough.", "These are the figures of the magnetic order that is given, and can change much with that order. The plasma energy and colour can be far off if the moments are false.", "The lowest plasmon is taken as the first energy at which ε₁ rises through zero with an ε₂ under 2, or under 5 if that zero is sharp. The strongest peak of energy loss can lie far higher. Over 8 eV ε₁ often grazes zero, so the plasmon can be many eV wide, and another zero could have counted. Its energy hasn't been tested against measurement.", "The remaining notes are on the crystal's structure and ground state.", "The magnetic orders were compared without spin–orbit coupling, which is strong on Rh, and can change which is lowest."], "caution": "The crystal's structure or ground state is in some doubt; see the notes after the results.", "structure": {"cell": {"a": 4.403, "c": 16.685}, "sites": [["Ba", "3a", 0, 0, 0], ["Rh", "3a", 0, 0, 0.1843], ["Ir", "3a", 0, 0, 0.5086], ["Zn", "3a", 0, 0, 0.8153]], "relaxed_in": "r²SCAN", "starting_structure": "a calculated one from the Alexandria database"}, "values": {"unscreened_plasma_energy_of_free_electrons_eV": 3.61, "least_unscreened_plasma_energy_over_polarisations_eV": 1.84, "polarisation_of_plasmon_and_onset": "across c", "lowest_plasmon_eV": 10.0, "interband_onset_eV": null, "reflectance_percent": {"450 nm": 46, "550 nm": 48, "633 nm": 48, "650 nm": 48}, "permittivity_at_633_nm": {"ε1": 3.1, "ε2": 16}, "dip_in_reflectance": {"wavelength_nm": 410, "reflectance_percent": 43}, "interband_ε2": {"0.5 eV": 23, "0.75 eV": 22, "1 eV": 16, "1.25 eV": 16, "1.5 eV": 15, "2 eV": 15, "3 eV": 11, "5 eV": 4.9}, "colour_CIELAB": {"L*": 75, "a*": -1, "b*": 1, "C*": 2}, "sunlight_absorbed_by_an_opaque_piece_percent": 50, "daylight_through_a_10_nm_film_percent": 31, "width_of_hyperbolic_range_eV": 0.0, "absorption_of_a_small_sphere_in_water_um2_per_um3": {"400 to 700 nm": 16, "700 to 1350 nm": 5.1}, "mean_interband_ε2_from_800_to_2500_nm": 18}, "ground_state": {"method": "r²SCAN", "program": "dft", "energy_above_hull_meV_per_atom": 86, "magnetic_order": "ferromagnetic", "kind_of_order_is_decided_in_this_method": false}, "notes_on_the_results": {"notes": ["The free electrons' plasma energy is 3.61 eV (4.2 across c and 1.8 along c). The plasmon is given for light polarised across c, where the crystal conducts best. That polarisation's ε₁ first rises through zero at 6.57 eV, but with an ε₂ of 2.6 that is too damped to count as a plasmon. With such a loss a zero counts only if its width is under a fifth of its energy, and this one's width is 2.92 eV. The lowest zero that is sharp, or has little loss, is the plasmon at 10.00 eV.", "For light polarised across c, the ε₂ of the transitions between bands is already over 1 at 0.3 eV, the lowest energy that is looked at, so no onset is given. A clear window, in which it stays under 1 just above the plasmon, is looked for only where the plasmon lies under 5 eV.", "At 633 nm, by axis, ε is −0.27 + 19i across c and 9.7 + 10i along c. Depending on the polarisation, it reflects 53% across c and 37% along c, a contrast of 16 points.", "The absorption of a small sphere of it in water has no strong, clear peak between 0.5 and 5 eV, but rises to 113 μm² per μm³ by 5 eV. The sphere's plasmon needs ε₁ near −3.5 and a small ε₂.", "From 0.51 eV to 4.22 eV, ε₁ is negative for one polarisation and positive for another, and that is the widest of several such stretches. But to count as hyperbolic it has to be larger in size than ε₂ in both, and no such range is 0.05 eV wide. Within that stretch it comes nearest at 0.57 eV, where ε is −41 + 42i across c and 2.6 + 2.5i along c.", "The remaining notes are on the crystal's structure and ground state.", "The magnetic order is undecided, since the lowest states are too close to rank with confidence. DFT often gives a metal weak moments that the real one lacks, so this one's may not be real."]}, "run_times": {"this_property": ["r²SCAN single point with independent-particle optics (4 atoms, 2,704 k-points, 1,352-point k-mesh for the optics, 71 bands, k·p interpolation between the k-points, spin-polarised): 77 s on 16 vCPUs (AMD EPYC)."]}}